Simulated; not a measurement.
{"formula": "Ba2In6Sn", "space_group": "P-3m1", "property": "relaxed structure and formation energy", "method": {"name": "r²SCAN", "program": "dft", "known_error": "On alloys and other crystals with few anions or none in our tests, it missed measured formation enthalpies by 0.05 eV per atom and volumes by 1.5% on average. Its competing phases and elements may have used any of our builds. Put on one zero, their energies agreed within 0.13 meV per atom in nine of ten, but about one magnetic run in fifty ended in another state."}, "notes": ["A learned potential took the relaxation's first steps, and DFT finished it. No distortion of lower symmetry was looked for, except any that an order of spins or orbitals brings, so the crystal may be unstable against one.", "The values with spin–orbit coupling rest on a further run, with no atom moved. All the others leave it out.", "The hull is built from a list of measured and predicted phases of these elements, in the same method. Most of those were relaxed by a learned potential and then loosely by DFT, which in a few left the potential's cell as it was.", "The states at the Fermi level are averaged over about 0.1 eV.", "The formation energy is relative to bcc Ba, tetragonal In and grey Sn.", "Our list of phases has no other structure of this formula, so none was compared.", "r²SCAN puts grey tin, the reference for Sn, about 0.1 eV per atom too far below white tin, the metal (against the real difference in Mehl et al., arXiv:2010.07168). So a metal's formation energy can be about 0.1 eV too high for each Sn atom, as our fit to measured intermetallics also finds, with a wide scatter. That changes its energy above the hull only where elemental Sn is a competing phase."], "structure": {"cell": {"a": 6.853, "c": 6.687}, "sites": [["Ba", "2d", "1/3", "2/3", 0.1435], ["In", "6i", 0.1786, 0.8214, 0.661], ["Sn", "1a", 0, 0, 0]], "relaxed_in": "r²SCAN", "before_relaxation": {"source": "a calculated one from the Alexandria database", "space_group": "P-3m1", "cell": {"a": 6.89, "c": 6.8}, "sites": [["Ba", "2d", "1/3", "2/3", 0.1396], ["In", "6i", 0.1781, 0.8219, 0.6605], ["Sn", "1a", 0, 0, 0]]}}, "values": {"formation_energy_eV_per_atom": -0.47, "energy_above_hull_meV_per_atom": 73, "cohesive_energy_eV_per_atom": 2.88, "band_gap_eV": 0.0, "states_at_fermi_level_per_eV_per_atom": 0.41, "unenhanced_sommerfeld_coefficient_mJ_per_K2_per_mol_of_atoms": 0.96, "density_g_per_cm3": 6.61, "volume_Å3_per_atom": 30.21, "magnetic_order": "none", "formation_energy_with_spin_orbit_eV_per_atom": -0.474, "band_gap_with_spin_orbit_eV": 0.0, "states_at_fermi_level_with_spin_orbit_per_eV_per_atom": 0.41, "dimensions_of_bonding": 3, "is_polar": false, "nearest_neighbours_Å": {"In–In": 3.02, "In–Sn": 3.1, "Ba–In": 3.67}, "neighbours": {"Ba": "12 In (6 at 3.67, 3 at 3.71 and 3 at 3.92 Å), 3 Sn at 4.07 Å and 3 Ba at 4.40 Å", "In": "6 In (2 at 3.02, 2 at 3.18 and 2 at 3.67 Å), 1 Sn at 3.10 Å and 4 Ba (2 at 3.67, 1 at 3.71 and 1 at 3.92 Å)", "Sn": "6 In at 3.10 Å and 6 Ba at 4.07 Å [icosahedron]"}, "lowest_mixture_of_other_formulas": [{"formula": "BaIn4", "space_group": "I4/mmm", "share_of_atoms": 0.833, "formation_energy_eV_per_atom": -0.513, "structure_is_from": "the Materials Project"}, {"formula": "BaSn2", "space_group": "P-3m1", "share_of_atoms": 0.167, "formation_energy_eV_per_atom": -0.696, "structure_is_from": "the Materials Project"}], "energy_above_that_mixture_meV_per_atom": 73}, "notes_on_the_results": {"notes": ["The relaxed crystal is itself among the listed phases, one from Alexandria.", "No moments survive from a start with parallel spins."]}, "run_times": {"relaxation_and_ground_state": ["The learned potential PET-MAD, first guess at the structure, which DFT may not use (9 atoms): 10 s on 4 vCPUs (AMD EPYC).", "r²SCAN single point, 4 runs (9 atoms): from 9 s (150 k-points, light settings) to 21 s (486 k-points) on 4 vCPUs (AMD EPYC), summing to 61 s.", "r²SCAN relaxation (9 atoms, 180 k-points, 5 steps): 10 s on 16 vCPUs (AMD EPYC).", "r²SCAN single point with band energies (9 atoms, 180 k-points, bands at 114 k-points): 14 s on 16 vCPUs (AMD EPYC).", "r²SCAN single point with density of states (9 atoms, 5×5×5 k-mesh, 10×10×10 k-mesh for the density of states): 10 s on 16 vCPUs (AMD EPYC).", "r²SCAN+SOC single point with density of states (9 atoms, 5×5×5 k-mesh, 10×10×10 k-mesh for the density of states): 26 s on 16 vCPUs (AMD EPYC).", "Together these used 21 vCPU-minutes."]}}